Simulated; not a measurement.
{"material": "amorphous LaAlO₃", "defect": "Zr in place of Al", "method": "These results are calculated by density functional theory, in the hybrid HSE06 unless a key names another functional. The film is modelled by 6 periodic cells, with no surface, which were chosen from 8 for a low energy and a wide gap. First the learned potential PET-MAD-S 1.6 quenched them from the melt at about 60 K/ps, with springs to keep hot anions from pairing. r²SCAN then aged each by keeping whichever of over 100 local disturbances lowered it, and r²SCAN+rVV10 relaxed it to zero stress. Plain r²SCAN then relaxed its atoms once more. Each site is a random Al atom of a cell. The film only relaxes about the defect, and isn't melted or annealed with it, so an impurity that was there during growth may be bonded otherwise. Our plane-wave PAW DFT code relaxed each charge at fixed volume and spin, first in r²SCAN (500 eV) from distorted starts and from the neighbouring charges' structures, and then in HSE06 (450 eV) from the best of those, at the k-point (¼, ¼, ¼), with Γ too for the band edges. Spin–orbit coupling and zero-point motion are left out. Charged cells have Kumagai and Oba's correction, and vertical levels that of Gake et al., both in our own code, with the film's dielectric constants from perturbation theory in r²SCAN, at Γ in one to three of its cells.", "known_error": "In our tests, mostly on vacancies, H and main-group guests in oxides and nitrides, a site's thermodynamic level in HSE06 moved by 0.05 eV in VASP at the same structures (root mean square), by 0.2 in a cell four times as large, and by 0.2 with 60% more starts, which moved a mean of six sites by 0.1. Most hardly moved, and a few by 1 eV or more. Those starts moved HSE06's vertical levels by 0.4 eV, and formation energies in both HSE06 and r²SCAN by 0.2, apart from two sites in Si₃N₄. Where we compared them, HSE06's gaps of such cells lay from about 1.5 eV under measured ones (SiO₂ and AlN) to about 1 over (Nb₂O₅), so whether a level near an edge is in a real film's gap isn't settled.", "check_against_measurements": "In HSE06, eleven vertical levels in amorphous oxides were 0.9 eV from measured absorption, photoemission and detrapping energies (root mean square), which misses our bar of 0.6, though an absorption also has the attraction that these leave out. The error in a change was 1.2 eV, against 2.1 for predicting none. HSE06's thermodynamic levels in two silicate glasses failed against redox potentials in melts: under 80% of pairs were in order, and changes were worse than predicting none. A melt compensates each charge and these cells don't, and the errors follow the defect's charge, by about 1 eV for each unit.", "definitions": "A level is the Fermi level at which two relaxed charges are equal in energy, whatever barrier lies between them. A vertical level keeps the atoms of its first charge, and has no attraction between electron and hole. Each method's edges are its own highest filled and lowest empty levels of the same cell with nothing added. They can be tail states, and they and the film's own traps can lie on the miscoordinated atoms that a fast quench leaves. U is the level at which a charge gains an electron less that at which it loses one. It is given only at sites where every carrier is on or beside the defect, and the spin on the Zr changes in both steps with no bond between anions made or broken, so its mean needn't be the difference of the mean levels. A carrier counts as spread if under about half of it lies in a sphere of 15 atoms' volume. So small a cell can't hold a shallow, hydrogen-like state. A state with no unpaired electron is spin-restricted. Each method has its own state of each charge, which is the lowest that it found, except that one with a spread carrier has to be 0.7 eV lower to count, and one with a carrier trapped elsewhere 0.5 eV. Charges that weren't tried can be lower, as the film itself can trap further carriers. A bond is any contact within 0.45 Å of the covalent radii's sum that no third atom bridges at over 80°. Formation energies have the Fermi level at the method's own valence edge, and exchange atoms with ω-Zr and fcc Al. They leave out what the glass itself gained, where undoing the defect shows a gain. If the Zr held all the change, its formal valence would be the charge plus 3. An atom's spin or share is that in its Voronoi cell.", "charges_tried": ["+1", "0", "−1"], "site": "4 of 6", "place_angstrom": [4.52, 2.49, 10.44], "bonds_of_the_Al_that_was_there_in_r2scan": "O at 1.73, O at 1.73, O at 1.79, O at 1.84 Å", "the_host_cells_atoms_by_number_of_bonds_in_r2scan": {"Al": {"4": 18, "5": 3}, "La": {"5": 1, "6": 6, "7": 10, "8": 4}, "O": {"3": 24, "4": 37, "5": 2}}, "structure_before_relaxing_made_from_the_r2scan_host": {"lattice_angstrom": [[11.902, 0.351, 0.035], [0.346, 11.219, -0.423], [0.026, -0.409, 11.36]], "positions_angstrom": {"Al1": [9.3, 8.89, 8.03], "Al2": [11.75, 7.16, 7.25], "Al3": [11.86, 4.49, 6.2], "Al4": [4.35, 1.67, 6.8], "Al5": [8.43, 8.56, 0.82], "Al6": [2.98, 4.96, 9.39], "Al7": [7.0, 9.37, 9.69], "Al8": [3.85, 4.18, 2.3], "Al9": [6.9, 2.57, 5.66], "Al10": [3.5, 7.81, 3.26], "Al11": [11.81, 8.93, 9.89], "Al12": [4.44, 10.61, 8.64], "Al13": [7.47, 3.2, 0.11], "Al14": [6.92, 3.77, 2.6], "Al15": [9.24, 3.97, 4.76], "Al16": [11.14, 1.96, 3.05], "Al17": [2.06, 10.48, 10.51], "Al18": [3.44, 1.39, 0.8], "Al19": [4.9, 1.44, 3.65], "Al20": [9.99, 2.93, 9.36], "La21": [5.13, 9.78, 1.43], "La22": [1.77, 1.89, 4.65], "La23": [2.36, 7.33, 0.39], "La24": [8.06, 5.72, 7.54], "La25": [3.8, 4.68, 5.91], "La26": [9.76, 8.42, 4.97], "La27": [6.03, 10.13, 5.41], "La28": [9.62, 0.05, 11.1], "La29": [11.67, 9.86, 2.2], "La30": [1.97, 9.15, 6.77], "La31": [8.18, 0.57, 3.15], "La32": [9.5, 5.98, 2.02], "La33": [11.05, 5.88, 10.09], "La34": [6.25, 5.96, 11.46], "La35": [5.01, 7.25, 8.21], "La36": [10.38, 0.74, 6.16], "La37": [7.34, 1.38, 8.5], "La38": [1.22, 1.65, 8.37], "La39": [0.93, 6.02, 3.69], "La40": [6.2, 6.78, 4.0], "La41": [1.05, 3.59, 0.58], "O42": [6.67, 6.02, 9.24], "O43": [5.27, 9.36, 9.53], "O44": [6.36, 11.12, 3.05], "O45": [8.87, 2.27, 10.58], "O46": [7.46, 8.31, 5.11], "O47": [4.96, 0.54, 7.99], "O48": [7.23, 2.28, 1.58], "O49": [0.37, 2.91, 2.79], "O50": [3.19, 5.73, 7.82], "O51": [6.2, 2.88, 10.28], "O52": [7.64, 4.69, 0.99], "O53": [12.26, 10.57, 10.26], "O54": [4.11, 6.01, 10.33], "O55": [9.74, 10.0, 6.77], "O56": [2.66, 10.66, 8.82], "O57": [8.08, 4.72, 3.63], "O58": [3.86, 3.14, 0.79], "O59": [9.28, 10.05, 1.13], "O60": [11.23, 5.34, 0.81], "O61": [9.39, 4.5, 8.97], "O62": [1.52, 5.15, 10.35], "O63": [2.8, 2.41, 6.84], "O64": [12.05, 8.43, -0.02], "O65": [2.43, 5.17, 1.93], "O66": [9.97, 7.36, 7.38], "O67": [11.64, 3.03, 9.91], "O68": [3.3, 3.22, 9.47], "O69": [9.7, 1.56, 8.29], "O70": [3.51, 6.43, 4.32], "O71": [8.2, 3.64, 6.13], "O72": [6.38, 2.58, 3.97], "O73": [10.9, 7.7, 3.02], "O74": [7.8, 10.93, 9.62], "O75": [3.91, 0.74, 2.31], "O76": [11.94, 5.48, 7.62], "O77": [9.17, 7.18, 0.04], "O78": [2.93, 9.75, 0.13], "O79": [1.45, 4.36, 5.23], "O80": [5.48, 4.82, 2.44], "O81": [4.25, 0.88, 5.23], "O82": [11.83, 2.78, 6.47], "O83": [4.68, 8.94, 3.89], "O84": [0.63, 7.84, 8.44], "O85": [10.08, 10.42, 3.91], "O86": [5.85, 6.05, 6.28], "O87": [10.1, 9.11, 9.56], "O88": [4.31, 0.71, 10.6], "O89": [1.86, 8.15, 2.77], "O90": [4.45, 7.54, 1.73], "O91": [7.6, 8.51, 8.27], "O92": [3.75, 3.02, 3.64], "O93": [6.97, 8.97, -0.08], "O94": [0.71, -0.14, 6.87], "O95": [4.27, 9.36, 7.08], "O96": [5.56, 2.94, 6.74], "O97": [7.63, 7.64, 2.16], "O98": [1.78, 1.26, 0.33], "O99": [10.35, 1.06, 1.81], "O100": [12.06, 0.73, 3.94], "O101": [12.3, 7.82, 5.73], "O102": [7.41, 0.93, 6.06], "O103": [10.54, 5.09, 5.1], "O104": [9.74, 2.4, 4.11], "Zr105": [4.52, 2.49, 10.44]}}, "gap_in_hse06_ev": 5.37, "gap_in_r2scan_ev": 4.31, "levels": [{"charges": "+1/0", "above_valence_edge_in_hse06_ev": 4.05, "below_conduction_edge_in_hse06_ev": 1.32, "above_valence_edge_in_r2scan_ev": 3.23}, {"charges": "0/−1", "above_valence_edge_in_hse06_ev": 5.03, "below_conduction_edge_in_hse06_ev": 0.34, "above_valence_edge_in_r2scan_ev": 4.25}], "vertical_levels": [{"from_charge": "0", "to_charge": "+1", "above_valence_edge_in_hse06_ev": 2.57, "below_conduction_edge_in_hse06_ev": 2.8}, {"from_charge": "0", "to_charge": "−1", "above_valence_edge_in_hse06_ev": 5.85, "below_conduction_edge_in_hse06_ev": -0.48, "notes_on_hse06": ["Here it lies within the conduction band."]}, {"from_charge": "−1", "to_charge": "0", "above_valence_edge_in_hse06_ev": 4.11, "below_conduction_edge_in_hse06_ev": 1.26}], "u_by_charge_in_hse06_ev": {"0": 0.98}, "states_in_hse06": [{"charge": "+1", "unpaired_electrons": 0, "lowest_of_the_charges_tried_at_fermi_levels": "below 4.05 eV", "formation_energy_in_r2scan_ev": -2.7, "correction_included_in_hse06_ev": 0.26, "bonds_of_the_added_Zr": "O at 1.92, O at 1.98, O at 1.99, O at 2.21, O at 2.26 Å", "other_minima": [{"uncorrected_energy_over_this_in_hse06_ev": 0.07, "unpaired_electrons": 0}], "unpaired_electrons_tried_in_either_method": [0], "starts": {"HSE06": 2, "r²SCAN": 8}, "largest_force_ev_per_angstrom": 0.037, "relaxed_positions_of_atoms_that_moved_over_0.15_angstrom": {"Al4": [4.34, 1.75, 6.94], "Al12": [4.38, 10.39, 8.38], "Al13": [7.66, 3.15, 0.09], "Al18": [3.27, 1.41, 1.18], "La21": [4.99, 9.9, 1.34], "La27": [6.01, 10.11, 5.2], "La28": [9.63, -0.1, 11.2], "La35": [5.05, 7.1, 8.22], "La36": [10.48, 0.78, 6.06], "La37": [7.73, 1.0, 8.32], "O42": [6.62, 5.87, 9.26], "O43": [5.25, 9.3, 9.38], "O44": [6.26, 11.22, 2.96], "O45": [9.05, 2.12, 10.6], "O47": [4.75, 0.8, 8.44], "O51": [6.41, 2.68, 10.24], "O55": [9.37, 10.22, 6.94], "O58": [3.78, 3.09, 0.93], "O68": [3.18, 3.15, 9.55], "O69": [9.91, 1.68, 8.2], "O74": [7.85, 10.76, 9.61], "O75": [3.52, 0.77, 2.74], "O81": [4.33, 0.92, 5.4], "O88": [4.47, 0.34, 11.39], "O91": [7.6, 8.3, 8.38], "O92": [3.79, 3.13, 3.75], "O95": [4.29, 9.45, 6.89], "O99": [10.4, 0.91, 1.88], "Zr105": [4.61, 2.02, 10.33]}}, {"charge": "0", "unpaired_electrons": 1, "carriers": "on or beside the defect", "lowest_of_the_charges_tried_at_fermi_levels": "above 4.05 eV and below 5.03 eV", "formation_energy_in_r2scan_ev": 0.54, "bonds_of_the_added_Zr": "O at 2.00, O at 2.04, O at 2.17, O at 2.29, O at 2.32 Å", "atoms_with_most_spin": [{"atom": "Zr105", "spin": 0.61}, {"atom": "La34", "spin": 0.14, "from_the_added_atom_angstrom": 3.3, "bonds": "O at 2.41, O at 2.43, O at 2.45, O at 2.64, O at 2.65, O at 2.65, O at 2.67, O at 3.12 Å"}], "other_minima": [{"uncorrected_energy_over_this_in_hse06_ev": 0.6, "unpaired_electrons": 1, "carriers": "some trapped elsewhere in the film"}], "unpaired_electrons_tried_in_either_method": [1], "starts": {"HSE06": 2, "r²SCAN": 14}, "largest_force_ev_per_angstrom": 0.021, "relaxed_positions_of_atoms_that_moved_over_0.15_angstrom": {"Al1": [9.17, 8.8, 8.2], "Al4": [4.35, 1.63, 6.61], "Al5": [8.31, 8.54, 0.94], "Al6": [2.85, 5.59, 9.17], "Al7": [7.01, 9.33, 9.86], "Al8": [3.85, 4.31, 2.19], "Al12": [4.59, 11.0, 8.72], "Al13": [7.85, 3.16, 0.04], "Al18": [3.72, 1.81, 0.38], "Al19": [4.92, 1.56, 3.42], "Al20": [10.16, 2.91, 9.48], "La21": [4.95, 9.88, 1.44], "La24": [7.9, 5.4, 7.83], "La25": [3.7, 4.76, 6.21], "La26": [9.6, 8.43, 5.08], "La27": [5.86, 10.12, 5.18], "La28": [9.68, -0.04, 11.24], "La29": [11.6, 9.79, 2.35], "La30": [2.04, 8.91, 6.83], "La34": [6.12, 6.02, 11.66], "La35": [5.12, 7.48, 8.15], "La37": [7.58, 0.86, 8.24], "La38": [1.19, 1.46, 8.34], "La40": [6.17, 6.62, 4.14], "O42": [6.26, 5.19, 9.38], "O43": [5.37, 9.63, 9.4], "O45": [9.49, 2.3, 11.0], "O47": [5.0, 0.37, 7.64], "O48": [7.43, 2.28, 1.52], "O50": [2.99, 6.46, 7.63], "O51": [6.95, 2.54, 9.91], "O53": [12.37, 10.67, 10.12], "O54": [3.98, 6.58, 10.16], "O55": [9.2, 10.06, 6.98], "O56": [2.86, 10.64, 8.79], "O58": [3.9, 3.56, 0.5], "O59": [9.17, 10.01, 1.27], "O60": [11.33, 5.52, 0.82], "O61": [9.46, 4.48, 9.16], "O62": [1.53, 5.33, 10.28], "O63": [2.77, 2.24, 6.84], "O64": [12.04, 8.64, 0.07], "O67": [11.86, 3.12, 9.82], "O68": [3.6, 4.06, 8.73], "O70": [3.67, 6.37, 4.36], "O73": [10.77, 7.65, 3.15], "O74": [7.98, 10.73, 9.7], "O75": [4.3, 1.02, 1.8], "O81": [4.17, 0.97, 4.98], "O83": [4.52, 9.04, 3.69], "O85": [10.08, 10.4, 4.06], "O86": [5.87, 5.96, 6.41], "O88": [4.48, 1.23, 10.15], "O91": [7.58, 8.14, 8.66], "O92": [3.71, 3.03, 3.39], "O93": [6.8, 8.96, 0.07], "O94": [0.55, -0.37, 7.05], "O95": [4.3, 9.01, 6.69], "O98": [2.03, 1.43, 0.07], "O99": [10.46, 0.81, 1.96], "O100": [12.1, 0.77, 4.1], "O102": [7.44, 0.97, 5.82], "Zr105": [5.1, 3.42, 9.88]}}, {"charge": "−1", "unpaired_electrons": 0, "carriers": "on or beside the defect", "lowest_of_the_charges_tried_at_fermi_levels": "above 5.03 eV", "formation_energy_in_r2scan_ev": 4.79, "correction_included_in_hse06_ev": -0.04, "bonds_of_the_added_Zr": "O at 2.03, O at 2.05, O at 2.23, O at 2.34, O at 2.54 Å", "other_minima": [{"uncorrected_energy_over_this_in_hse06_ev": -0.13, "unpaired_electrons": 2, "carriers": "some trapped elsewhere in the film"}, {"uncorrected_energy_over_this_in_hse06_ev": 0.11, "unpaired_electrons": 0}], "unpaired_electrons_tried_in_either_method": [0, 2], "starts": {"HSE06": 3, "r²SCAN": 16}, "largest_force_ev_per_angstrom": 0.03, "relaxed_positions_of_atoms_that_moved_over_0.15_angstrom": {"Al1": [9.18, 8.81, 8.18], "Al5": [8.31, 8.54, 0.95], "Al6": [2.86, 5.61, 9.17], "Al7": [7.02, 9.33, 9.86], "Al12": [4.61, 11.0, 8.75], "Al13": [7.84, 3.2, 0.04], "Al18": [3.68, 1.78, 0.42], "Al19": [4.9, 1.55, 3.45], "Al20": [10.15, 2.91, 9.5], "La21": [4.96, 9.86, 1.43], "La24": [7.92, 5.41, 7.79], "La25": [3.71, 4.76, 6.22], "La26": [9.58, 8.43, 5.07], "La27": [5.86, 10.12, 5.2], "La28": [9.68, -0.02, 11.23], "La29": [11.6, 9.79, 2.34], "La30": [2.06, 8.89, 6.84], "La34": [6.08, 5.93, 11.59], "La35": [5.14, 7.46, 8.14], "La37": [7.56, 0.89, 8.25], "La38": [1.17, 1.43, 8.36], "La40": [6.16, 6.64, 4.11], "O42": [6.27, 5.23, 9.27], "O43": [5.38, 9.6, 9.4], "O45": [9.5, 2.32, 11.02], "O47": [5.01, 0.35, 7.67], "O48": [7.42, 2.28, 1.5], "O50": [2.98, 6.49, 7.62], "O51": [7.01, 2.57, 9.87], "O53": [12.37, 10.66, 10.1], "O54": [3.96, 6.66, 10.13], "O55": [9.24, 10.07, 6.96], "O56": [2.87, 10.63, 8.79], "O58": [3.73, 3.51, 0.57], "O59": [9.17, 10.02, 1.25], "O60": [11.34, 5.52, 0.83], "O61": [9.47, 4.48, 9.16], "O62": [1.54, 5.35, 10.28], "O63": [2.75, 2.21, 6.87], "O64": [12.04, 8.65, 0.08], "O67": [11.86, 3.13, 9.83], "O68": [3.6, 4.11, 8.71], "O69": [9.8, 1.58, 8.4], "O73": [10.79, 7.66, 3.16], "O74": [7.98, 10.75, 9.68], "O75": [4.22, 0.99, 1.86], "O81": [4.17, 0.96, 5.02], "O83": [4.55, 9.02, 3.68], "O88": [4.51, 1.17, 10.24], "O91": [7.59, 8.16, 8.65], "O92": [3.71, 3.04, 3.46], "O93": [6.82, 8.98, 0.07], "O94": [0.54, -0.39, 7.06], "O95": [4.3, 9.0, 6.67], "O96": [5.48, 2.96, 6.55], "O98": [1.99, 1.4, 0.06], "O99": [10.47, 0.81, 1.95], "O100": [12.1, 0.75, 4.11], "O102": [7.43, 0.96, 5.82], "Zr105": [5.14, 3.39, 9.82]}}]}